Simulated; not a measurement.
{"step": "Mo(CH2CHCH2)Cp(CO)2* → MoCp(CO)2* + CH2CHCH2*", "covered_by": "CO*, 16 in the cell, or 9.1 a nm²", "abbreviations": {"Cp": "cyclopentadienyl, C5H5"}, "face": "Mo(110)", "about": "Part of a network of reactions for the thermal atomic layer deposition of Mo on itself. The slab was cut from the crystal at rev-vdW-DF2's lattice (a = 3.149 Å), and is 6.7 Å thick, with its lowest 50% of atoms held. In rev-vdW-DF2's tests of this slab with Cl, CO and an adatom, a finer k-mesh than the energies' moved an energy of adsorption by up to 0.03 eV (1.5%), a wider cell (where the site was the same) by 0.02 eV (0.8%), and more held layers by 0.02 eV (0.9%), where the percentages are of those energies' mean size. ", "method": "Plane-wave PAW DFT in our DFT code. rev-vdW-DF2 made the structures and vibrations, from starts that learned potentials proposed, and r²SCAN+rVV10, optB88-vdW and RPBE are single points on those structures. optB88-vdW is close kin to rev-vdW-DF2, so their agreement shows little. RPBE has no dispersion, so it binds large fragments too weakly, to the slab and to each other. A star marks what is adsorbed. Energies are electronic, with no zero-point energy unless they say so. PET-MAD ran with D3 dispersion. The slab is Mo100, with its lowest 50 atoms held, in a cell of 1.75 nm² by 25 Å, with a dipole correction. Its k-mesh is 2×2 shifted for structures and 3×3 for energies, which are extrapolated from a Gaussian smearing of 0.2 eV. Each energy had a search for lower electronic states. rev-vdW-DF2's also tested for a magnet, and the other methods have spin only where it found one. In a bond or a structure the slab's atoms are marked (s) and the layer's (l), and z is from the slab's highest atom under the layer alone. Atoms count as bonded within 1.22 times the sum of their covalent radii plus 0.1 Å, and hollows of different stacking aren't told apart. Wavenumbers are with the slab held still, so by the reduced mass the stretch of a bond to one of its atoms is too low, by up to about half where that atom is much the lighter. The layer is held still too, so the stretch of a heavy atom's bond to one of its light atoms can be several times too low. The layer's copies are spectators, and whatever the equation names is added to them. Every structure has that same count, which stay whole on the slab but are arranged anew, and its energy is taken against the layer alone, as its own search arranged it, which needn't be the lowest way. What is added can squeeze the spectators into the rest of a small cell, which can cost more than on a wide face at this coverage. Only a metal atom that is added, bare or in a complex, may bond to spectators, and not if one of its ligands is their like. Any other bond to one counts as another species, and so as another step. Whether such a layer would form, or last at a process's temperature, isn't tested here. Each reactant and product is at its lowest found, in a cell of its own with the whole layer. But Mo(CH2CHCH2)Cp(CO)2* was sought by landing the free molecule, so a lower form may lie behind a barrier. A path may pass through such a form, and the values still count from the given one.", "the_layer_alone_in_rev-vdW-DF2": {"copies_by_their_bonds": {"C to 1 Mo": 5, "C to 3 Mo": 4, "C to 2 Mo": 3, "C to 2 Mo; O to 1 Mo": 2, "C to 3 Mo; O to 1 Mo": 1, "C to 4 Mo; O to 2 Mo": 1}}, "search": "The learned potential PET-MAD began 64 scans, tried tops in 64 further arrangements of the spectators, and refined the lowest. Another search began from a low pose of Mo(CH2CHCH2)Cp(CO)2* that DFT had relaxed. DFT tried only the lowest few paths, and a lower one may exist. Moves between sites, of the spectators too, are taken to be faster than the step.", "known_errors": ["Against 15 barriers of small molecules on Ru, Rh, Ir and NiAl, derived from measurements (three are those of functionals that match molecular beams, one of them RPBE), the mean absolute error was 0.41 eV (46% of the mean size) in rev-vdW-DF2, 0.50 (55%) in r²SCAN+rVV10, 0.35 (39%) in optB88-vdW and 0.16 (18%) in RPBE. On average rev-vdW-DF2 put the 7 from the gas 0.56 eV (77%) too low, the 5 splittings on the surface 0.29 eV (31%) too low and the 3 recombinations 0.28 eV (22%) too high. In rev-vdW-DF2, 29 differences between them of over 0.2 eV (0.87 on average) were 58% off, and 86% had the right sign. So rev-vdW-DF2 missed our pass mark (0.2 eV and 25%, with differences under 50% off and 85% right in sign). RPBE met it. Trends between faces are barely tested. No measured case had a halogen, a precursor or a large ligand, or was on Mo or a silicide.", "In all 26 whole reactions that were checked against tabulated enthalpies (of metal halides, carbonyls and RuO₄), all four methods put the way from the gaseous precursor to the film too far uphill, by a mean 1.6 to 1.9 eV a molecule (47% to 57% of the mean size). Their spread doesn't show this error, and how it's shared among the steps is unknown.", "That check is of clean faces. Among spectators only two values were checked, water's binding among O on Ru and CO's barrier to burning among O on Rh (with 0.44 of a layer, against the measured 0.5), and the mean absolute error was 0.18 eV (20% of the mean size) in rev-vdW-DF2, 0.33 (37%) in r²SCAN+rVV10, 0.18 (21%) in optB88-vdW and 0.27 (30%) in RPBE. These are too few for a pass.", "A lower arrangement may exist. A fragment that is no step's reactant has seldom had such a start.", "Of 161 random states and tops on covered faces, a search twice as long from another seed found one lower by over 0.1 eV for 29 (18%), by 1.12 eV at most, and only a higher one for 25. It found one for 1 of the 2 that had none.", "In 14 random cases with no spin in the narrower cells, VASP's r²SCAN+rVV10 gave the saddles' heights over their two ends within 0.008 eV of this program's on average (1.0% of their mean size), and 0.04 eV at worst."], "outcome": "The top is a saddle that was converged on DFT's forces, with a negative curvature along its mode. DFT relaxations from its two sides gave the structures before and after it. Those could stop at 0.05 eV/Å, so either may be a shelf and no true minimum.", "top_above_the_reactants_eV": {"covered": {"rev-vdW-DF2": 1.13, "r²SCAN+rVV10": 1.09, "optB88-vdW": 1.07, "RPBE": 1.04, "range": "0.09 eV, 8% of their mean size (0.06 eV without RPBE)"}}, "top_above_the_free_molecule_eV": {"covered": {"rev-vdW-DF2": -1.85, "r²SCAN+rVV10": -2.3, "optB88-vdW": -1.69, "RPBE": 2.31, "range": "4.61 eV, 226% of their mean size (0.61 eV without RPBE)", "signs": "differ, but only by RPBE's"}}, "rates": {"about": "By transition-state theory, at kT/h over the highest in free energy of the top and the two sides, with no tunnelling, diffusion or count of equivalent paths. Where two fragments meet, a constant is per site, and is to be multiplied by both coverages. The adsorbate's atoms vibrate harmonically on a rigid slab, with imaginary modes and those under 50 cm⁻¹ raised to that, which understates the entropy of what is loosely bound. They leave out the layer's own vibrations and the entropy of its arrangements. The products apart have no energy here, so no rise to them is counted.", "°C": [200, 300, 400], "forward": {"rev-vdW-DF2_zero_point_change_to_the_top_eV": -0.05, "rev-vdW-DF2_prefactor_over_the_top_at_300_°C_per_s": "1.8e+13", "log10_rate_constant_per_s": {"rev-vdW-DF2": [1.6, 3.7, 5.2], "r²SCAN+rVV10": [2.0, 4.1, 5.5], "optB88-vdW": [2.3, 4.2, 5.6], "RPBE": [2.6, 4.5, 5.9], "range": [1.0, 0.8, 0.7], "range_without_RPBE": [0.7, 0.5, 0.4]}}, "from_the_gas": {"about": "Of an ideal gas that is trapped at every collision, and then either leaves or takes this step, on 15 sites a nm². It assumes a free way to where the path begins, which may be a ready hole in the layer, so the real chance may be orders of magnitude lower.", "collisions_per_site_and_s_at_10_Pa": [5000.0, 4600.0, 4200.0], "log10_chance_per_collision_if_the_way_in_is_free": {"rev-vdW-DF2": [0.0, 0.0, 0.0], "r²SCAN+rVV10": [0.0, 0.0, 0.0], "optB88-vdW": [0.0, 0.0, 0.0], "RPBE": [-32.4, -28.2, -25.3], "range": [32.4, 28.2, 25.3], "range_without_RPBE": [0.0, 0.0, 0.0]}}}, "in_rev-vdW-DF2": {"apart": {"Mo(CH2CHCH2)Cp(CO)2*": "Mo to 3 Mo; C to 2 Mo (×2); H to 1 Mo; C to 1 Mo; C to 3 Mo (×2); O to 2 Mo (×2)"}, "along_the_path": {"before": {"eV_against_the_top_on_the_structures_mesh": -0.04, "parting_Mo1–C7_Å": 2.65, "bonded": "Mo to 3 Mo; C to 2 Mo (×3); H to 1 Mo; C to 3 Mo (×2); O to 1 Mo (×2)"}, "top": {"eV_against_the_top_on_the_structures_mesh": 0.0, "parting_Mo1–C7_Å": 2.97, "bonded": "Mo to 3 Mo; C to 2 Mo (×3); H to 1 Mo; C to 3 Mo (×2); O to 1 Mo (×2)"}, "after": {"eV_against_the_top_on_the_structures_mesh": -1.39, "parting_Mo1–C7_Å": 3.8, "bonded": "Mo to 4 Mo; C to 2 Mo (×3); H to 1 Mo; C to 3 Mo (×2); O to 1 Mo (×2)"}}, "at_the_top": {"bonds_to_the_slab_Å": {"Mo1–Mo(s)": [2.78, 3.13, 3.15], "C2–Mo(s)": [2.34, 2.34], "H3–Mo(s)": [2.04], "C5–Mo(s)": [2.51, 2.54], "C7–Mo(s)": [2.19, 2.6], "C20–Mo(s)": [2.11, 2.36, 2.65], "O21–Mo(s)": [2.11], "C22–Mo(s)": [2.22, 2.29, 2.5], "O23–Mo(s)": [2.07]}, "own_bonds_Å": {"C2–C5": 1.44, "C5–C7": 1.47, "Mo1–H8": 2.04, "C7–H8": 1.18, "Mo1–C10": 2.37, "Mo1–C12": 2.36, "C10–C12": 1.43, "Mo1–C14": 2.31, "C12–C14": 1.42, "Mo1–C16": 2.31, "C14–C16": 1.44, "Mo1–C18": 2.36, "C10–C18": 1.43, "C16–C18": 1.42, "Mo1–C20": 2.04, "C20–O21": 1.27, "Mo1–C22": 1.99, "C22–O23": 1.29}, "bader_charge_e": -1.69, "bader_charges_e": {"Mo1": 1.18, "C2": -0.35, "C5": -0.18, "C7": -0.37, "C10": -0.12, "C12": -0.1, "C14": -0.14, "C16": -0.14, "C18": -0.1, "C20": 0.04, "O21": -1.08, "C22": -0.04, "O23": -1.07}, "work_function_eV": {"the_layer_alone": 6.41, "with_it": 5.68}, "wavenumbers_cm-1": "96i 70 102 107 125 139 169 182 213 247 253 295 300 309 323 331 350 362 400 410 421 436 450 483 525 556 585 587 614 736 816 818 829 845 849 877 918 923 933 980 990 1010 1024 1049 1054 1081 1110 1148 1170 1245 1261 1270 1316 1325 1346 1348 1403 1410 1417 2058 2582 3031 3064 3071 3124 3135 3148 3156 3186", "to_the_nearest_spectators_Å": ["H6–O(l) 2.20", "H11–O(l) 2.24", "H4–O(l) 2.27"]}}, "notes": ["The clean face's top is no saddle.", "In RPBE the reactant lies above the free molecule at this structure, so barriers and rates from that state mean little there."], "doubts": ["The barrier to getting through the layer from the gas has no estimate here, and may be what limits this step.", "Some of these results are doubtful; see the notes after them."], "notes_on_the_results": {"doubts": ["On PET-MAD 19 of 112 starts of Mo(CH2CHCH2)Cp(CO)2* on the clean face broke up, so it may split as it lands. Its state is only the lowest that stayed whole."]}, "run_times": ["a search for a fragment's layers with the learned potential PET-MAD (166 atoms): 9,360 s on 16 vCPUs (AMD EPYC).", "anneals by molecular dynamics, and relaxations with a learned potential, and not DFT (132 atoms): 78 s on one shared H100.", "relaxations with a learned potential, and not DFT (132 atoms): 2 s on one shared H100.", "rev-vdW-DF2 relaxation of a slab in our DFT code, 4 runs (132 atoms): 332 to 587 s each on 16 vCPUs (AMD EPYC, Intel Xeon).", "rev-vdW-DF2 single point on a slab in our DFT code, with a search for lower electronic states, 3 runs (132 atoms): 94 to 720 s each on 16 vCPUs (AMD EPYC).", "a search for a fragment's poses with the learned potential PET-MAD (123 atoms): 1,533 s on 16 vCPUs (AMD EPYC).", "a search for a step's saddles with the learned potential PET-MAD, 3 runs (123 to 155 atoms): 2,060 to 4,106 s each on 16 vCPUs (AMD EPYC, Intel Xeon).", "a search for a fragment's poses among spectators with the learned potential PET-MAD (155 atoms): 2,182 s on 16 vCPUs (Intel Xeon).", "rev-vdW-DF2 search for a saddle and its ends in our DFT code, with the learned potential PET-MAD choosing the steps, 2 runs (155 atoms): 3,126 to 21,023 s each on 16 vCPUs (Intel Xeon).", "r²SCAN+rVV10 single point on a slab in our DFT code, with a search for lower electronic states, 2 runs (132 to 155 atoms): 402 to 1,126 s each on 16 vCPUs (AMD EPYC, Intel Xeon).", "optB88-vdW single point on a slab in our DFT code, with a search for lower electronic states, 2 runs (132 to 155 atoms): 175 to 477 s each on 16 vCPUs (Intel Xeon).", "RPBE single point on a slab in our DFT code, with a search for lower electronic states, 2 runs (132 to 155 atoms): 113 to 261 s each on 16 vCPUs (AMD EPYC, Intel Xeon).", "rev-vdW-DF2 relaxation of a held top in our DFT code, with the learned potential PET-MAD choosing the steps (155 atoms): 1,091 s on 16 vCPUs (Intel Xeon).", "a run of our DFT code that needed more memory (155 atoms): 510 s on 16 vCPUs (Intel Xeon).", "rev-vdW-DF2 single point on a slab in our DFT code, with a search for lower electronic states (155 atoms): 374 s on 32 vCPUs (Intel Xeon).", "rev-vdW-DF2 force constants of an adsorbate by finite differences in our DFT code, 4 runs (155 atoms): 1,678 to 2,100 s each on 16 vCPUs (Intel Xeon)."]}